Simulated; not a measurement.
{"formula": "MoS2", "space_group": "P6_3/mmc", "property": "point defect", "of": {"defect": "S on Mo's site"}, "method": {"name": "DD-RSH-CAM supercell at one k-point, with the atoms relaxed from where r²SCAN+rVV10 left them after a search in PBEsol, and corrected for its size, with r²SCAN+rVV10's changes of energy in a larger supercell of 114 atoms", "program": "VASP 6.6.1, with our DFT code for the band gap and the permittivities, and pydefect 0.10.1 for the correction", "known_error": "This sort of defect wasn't checked systematically, but donors' levels deeper than 0.1 eV were 0.4 eV from measured ones on average, and anion vacancies' 0.2 eV; those tests had no larger supercell and no relaxation in the hybrid."}, "notes": ["Charges from +2 to −2 were calculated, in a supercell of 54 atoms whose images lie 9.5 Å apart. There, at one mean-value k-point, away from Γ, VASP relaxed 20 defect structures with PBEsol, and then, with r²SCAN+rVV10, the best at each charge that the defect held. A relaxation stops, often at its first step in the second functional, once it is predicted to gain under 4 meV more in the first or 8 meV in the second, and that gain is counted. One that runs out of steps may have up to 50 meV left. The size correction (after Kumagai and Oba) uses a static permittivity of 5.6 to 14.8 by axis.", "Only the nearest neighbours are listed, so longer bonds may be left out."], "caution": "Some of these results are doubtful; see the notes after them.", "values": {"host_band_gap_eV": 1.39, "stable_charges": [0, -1], "transition_levels": [{"charges": "0/-1", "above_valence_band_eV": 0.79, "below_conduction_band_eV": 0.6}], "capture_of_a_carrier": {"charge_before": -1, "captures": "hole", "zero_phonon_line_eV": 0.79, "relaxation_energy_eV": 0.04, "mean_phonon_energy_meV": null, "huang_rhys_factor": null, "classical_barrier_to_nonradiative_capture_eV": null, "emission_peak_if_radiative_eV": 0.75, "emission_width_at_300_K_eV": 0.11}}, "structure": {"cell": {"a": 3.176, "c": 12.514}, "sites": [["Mo", "2b", 0, 0, 0.25], ["S", "4f", "1/3", "2/3", 0.1258]], "relaxed_in": "r²SCAN+rVV10", "starting_structure": "a calculated one from the Materials Project"}, "ground_state": {"method": "r²SCAN+rVV10", "program": "our DFT code", "energy_above_hull_meV_per_atom": 5, "magnetic_order": "none"}, "notes_on_the_results": {"notes": ["The perfect crystal gains by a distortion that a defect or a carrier set off in another calculation, so it is probably unstable at 0 K, and these numbers are for the undistorted form.", "VASP then relaxed the perfect cell and five of the defect's structures in DD-RSH-CAM, on the same lattice but without dispersion forces. The perfect cell's atoms moved by up to 0.03 Å, which gained 0.23 eV, and the defect's structures were given the same moves beforehand. The valence-band top is the perfect cell's highest level, moved by r²SCAN's step from its k-point to the true top. The gap of 1.39 eV is DD-RSH-CAM's by our DFT code on r²SCAN's structure, less the 0.08 eV by which relaxing narrowed it at the cell's k-point. DD-RSH-CAM's share of exact exchange falls from 100% at short range to 8% at long range, which is the inverse of the crystal's electronic permittivity, and is half way between at 0.3 Å. Where a band edge is made of d levels whose shell isn't full, DD-RSH-CAM's gap can be far too wide: by 1 to 3 eV in the monoxides from MnO to NiO (Liu et al., 2020, J. Phys.: Condens. Matter 32, 015502). In our tests it is 0.7 eV too wide in TiO₂, whose shell is empty, and in LiCoO₂, whose cobalt has no moment, it is 6.5 eV where HSE06 gives 4.2.", "With r²SCAN+rVV10, VASP also relaxed the states that are stable or nearly so in a larger supercell, of 114 atoms whose images lie 13.8 Å apart, and corrected them likewise. That changed their energies by +0.05 eV at +1, +0.03 eV at 0, +0.03 eV at −1 and +0.04 eV at −2. DD-RSH-CAM wasn't run in that cell, and its energies at those charges are given the same changes.", "As the Fermi level rises through the gap, the defect's charge goes from 0 to −1. (0/−1) lies 0.79 eV above the valence-band top and 0.60 eV below the conduction-band bottom. No positive state was found to be stable in the gap (though the crossing (+1/0) lies only 0.16 eV inside the valence band).", "Counting from the valence-band top, the study from r²SCAN+rVV10's energies, in HSE06's gap of 1.4 eV, has (0/−1) at 0.81 eV. That puts (0/−1) 0.63 eV below HSE06's conduction-band bottom.", "At a charge of 0, it has 4 S at 2.26 Å and 2 Mo at 2.60 Å, where Mo had 6 S at 2.39 Å, and lies 0.8 Å off the site. At a charge of −1, with one unpaired electron and 68% of the atoms' spin on two Mo, it has 4 S at 2.27 Å and 2 Mo at 2.59 Å, where Mo had 6 S at 2.39 Å, and lies 0.8 Å off the site.", "The defect's own relaxation in DD-RSH-CAM gained 0.01 eV at +2, 0.06 eV at +1, 0.01 eV at 0, 0.01 eV at −1 and 0.01 eV at −2.", "At a charge of −1 the defect can capture a hole from the valence-band top, which frees 0.79 eV. The atoms then move, by 0.7 amu^½ Å in mass-weighted distance, and give 0.04 eV to phonons, so the emission peaks at 0.75 eV. They relax too little within the cell for the phonons' energy to be told from noise, but by a classical estimate the band is 0.11 eV wide at half its height at 300 K. As it came, that energy is 44 meV, for a Huang–Rhys factor of 1.0, which is only for information. The two states' parabolas cross 3.3 eV up, which is the classical barrier to capture without light. Any error in DD-RSH-CAM's gap passes into these energies. With so little relaxation the barrier can't be told from noise either. This hybrid's light wasn't checked against measurement.", "The remaining notes are on the crystal's structure and ground state.", "The crystal lies 5 meV per atom above another structure of this formula, a measured one (COD 1531960) in space group P6_3/mmc too but with its atoms arranged differently.", "At its size, the gap in r²SCAN+rVV10 is typically 20 to 40% too narrow, by our tests, and can be under half the real one."]}, "run_times": {"this_property": ["Our DFT code, r²SCAN DFPT permittivity and Born charges with their ground state (6 atoms, 243 k-points, 243-point k-mesh for the density and further k-points of its own for the field's response): 10 s on 4 vCPUs (AMD EPYC 9R45).", "Our DFT code, RPA@r²SCAN dielectric matrix at one q-point with its ground state (6 atoms, 9 k-points, 981 empty bands, 150 eV screening cutoff): 7 s on 16 vCPUs (AMD EPYC).", "Our DFT code, DD-RSH-CAM single point (6 atoms, 243 k-points): 14 s on 16 vCPUs (AMD EPYC).", "Our DFT code, DD-RSH-CAM's screened stand-in single point with band energies (6 atoms, 243 k-points, bands at 3 k-points): 37 s on 16 vCPUs (AMD EPYC).", "Our DFT code, r²SCAN single point, 2 runs (6 atoms): 3 s (98 k-points) and 3 s (432 k-points) on 4 vCPUs.", "Our DFT code, r²SCAN single point with band energies, 4 runs (6 atoms): from 3 s (98 k-points, bands at 6 k-points) to 6 s (243 k-points, bands at 4 k-points) on 4 vCPUs, summing to 18 s.", "Our DFT code, HSE06 single point with band energies (6 atoms, 243 k-points, bands at 3 k-points): 27 s on 16 vCPUs (AMD EPYC).", "Our DFT code, r²SCAN DFPT Γ-point phonons, permittivity and Born charges with their ground state (6 atoms, 243 k-points, 243-point k-mesh for the density and further k-points of its own for the field's response): 13 s on 16 vCPUs (AMD EPYC).", "pydefect, finite-size charge corrections, 25 runs: 2 to 4 s each on 4 vCPUs, summing to 76 s.", "Its runs, timed or not, include those on the perfect crystal, and the semilocal search for the defect's structures."]}}